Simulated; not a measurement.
{"formula": "BaV2O6·H2O", "space_group": "P2_12_12_1", "property": "relaxed structure and ground state", "method": {"name": "LAK", "program": "VASP 6.6.1", "in_general": "The crystal is relaxed with density functional theory in VASP, a plane-wave PAW code, using LAK, a meta-GGA functional, with spin. DFT starts from a learned potential's guess (PET-MAD or PET-OMat) where that lies near the starting structure, and from the starting structure too where the guess goes far. A few collinear magnetic orders are tried wherever a moment survives, and the relaxation keeps the starting symmetry unless such an order lowers it. All this is at 0 K, for perfectly ordered crystals, without zero-point energy, spin–orbit coupling, a Hubbard U or long-range dispersion forces. VASP gives the energies, forces and stresses, and our own optimiser moves the atoms and the cell, with the stress corrected for the finite cutoff."}, "structure": {"cell": {"a": 7.438, "b": 9.037, "c": 9.784}, "sites": [["Ba", "4a", 0.2391, 0.1019, 0.4749], ["V", "4a", 0.0301, 0.7698, 0.6772], ["V", "4a", 0.2231, 0.4972, 0.4925], ["O", "4a", 0.0087, 0.2361, 0.6598], ["O", "4a", 0.054, 0.5946, 0.5905], ["O", "4a", 0.1067, 0.3802, 0.396], ["O", "4a", 0.1046, 0.8583, 0.3329], ["O", "4a", 0.1396, 0.6011, 0.0876], ["O", "4a", 0.1576, 0.372, 0.8899], ["O", "4a", 0.2131, 0.8724, 0.6711], ["H", "4a", 0.0118, 0.8729, 0.2637], ["H", "4a", 0.1469, 0.7582, 0.3199]], "relaxed_in": "LAK", "starting_structure": "one from the Crystallography Open Database (Avtamonova et al., Izvestiya Akademii Nauk SSSR, Neorganicheskie Materialy, 1988), to which we added H by geometry", "before_relaxation": {"space_group": "P2_12_12_1", "cell": {"a": 7.412, "b": 9.011, "c": 9.741}, "sites": [["Ba", "4a", 0.2448, 0.0999, 0.4794], ["V", "4a", 0.0343, 0.7667, 0.6771], ["V", "4a", 0.2296, 0.4954, 0.4953], ["O", "4a", 0.0089, 0.2387, 0.6584], ["O", "4a", 0.054, 0.5894, 0.5916], ["O", "4a", 0.118, 0.3785, 0.396], ["O", "4a", 0.125, 0.861, 0.321], ["O", "4a", 0.1341, 0.6052, 0.0925], ["O", "4a", 0.144, 0.3736, 0.8959], ["O", "4a", 0.2213, 0.8639, 0.6709], ["H", "4a", 0.0615, 0.8351, 0.2348], ["H", "4a", 0.1735, 0.7696, 0.3637]]}}, "values": {"volume_Å3_per_atom": 13.7, "density_g_per_cm3": 3.57, "formation_energy_eV_per_atom": -2.446, "band_gap_eV": 3.57, "least_direct_gap_eV": 3.6, "magnetic_order": "none"}, "notes_on_the_results": {"notes": ["Relaxed BaV₂O₆·H₂O: space group P2_12_12_1, 48 atoms in the primitive cell, 13.70 Å³ per atom, 3.57 g/cm³", "Neighbours: Ba has 10 O at 2.77 to 3.04 Å [1 more O at 3.71 Å]. V1 and V2 have 4 O at 1.64 to 1.81 Å [VO₄ tetrahedron, uneven bonds, angles 104 to 113°]. O1, O3, O5 and O7 have 1 V at 1.64 to 1.66 Å and 2 Ba at 2.77 to 3.04 Å. O2 has 2 V at 1.81 Å (138° apart) and 1 Ba at 3.01 Å. O4 has 2 H at 0.97 and 0.98 Å (105° apart) and 1 Ba at 2.79 Å. O6 has 2 V at 1.79 and 1.80 Å (159° apart). H1 and H2 have 1 O at 0.97 to 0.98 Å, and face 1 O at 1.80 to 1.99 Å (O–H···O 138 to 163°). The shortest V–V distance is 3.38 Å and Ba–V 3.57 Å.", "DFT ends in this structure both from the starting structure and from a learned potential's guess.", "Formation energy: −2.446 eV per atom, from bcc Ba (space group Im-3m), bcc V (space group Im-3m, antiferromagnetic in LAK, unlike the real metal), O₂ molecules and H₂ molecules.", "Magnetism: no moments survive from a start with parallel spins.", "Band gap (LAK): 3.57 eV, indirect, from Γ to the zone-boundary point k = (0.5, 0.5, 0). The least direct gap is 3.60 eV, at Γ. Here k is in the reciprocal axes of the conventional cell."]}, "run_times": {"this_calculation": ["The learned potential PET-OMat, first guess at the structure, which DFT may not use (48 atoms): 13 s on 4 vCPUs (Intel Xeon).", "VASP, LAK single point, 2 runs (48 atoms, 8 k-points, spin-polarised, light settings): 38 to 41 min each on 4 vCPUs (AMD EPYC).", "VASP, LAK single point (48 atoms, 36 k-points): 14 min on 16 vCPUs (Intel Xeon).", "The learned potential PET-OMat, finite-difference Hessian to precondition DFT's relaxation, 2 runs (48 atoms): 14 to 16 s each on 4 vCPUs (Intel Xeon).", "VASP, LAK relaxation, 2 runs (48 atoms, 8 k-points, 17 steps): 61 to 76 min each on 16 vCPUs (Intel Xeon).", "VASP, LAK single point with band energies (48 atoms, 3×3×3 k-mesh, bands at 62 k-points): 44 min on 16 vCPUs (Intel Xeon).", "Together these used 57 vCPU-hours."]}}